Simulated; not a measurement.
{"formula": "Ni3Rh", "space_group": "C2/m", "property": "plasma frequency and Fermi velocity", "method": {"name": "r²SCAN", "program": "The DFT code and BoltzTraP2 26.3.1", "known_error": "In our tests on 28 metals, its plasma frequencies missed the measured ones by 13% in the median and were mostly too high, most of all in the magnets Fe and FeSn, at 1.7 and 2.6 times the measured."}, "notes": ["BoltzTraP2 interpolated the bands from 10410 irreducible k-points. The sums over the Fermi surface are at 300 K, without spin–orbit coupling. The plasma frequency is Drude's, unscreened. All electrons are taken to have one mean free path λ, which isn't calculated. Correlations that make electrons heavier are left out.", "These are the figures of the magnetic order that is given, and can change much with that order.", "The remaining notes are on the crystal's structure and ground state.", "r²SCAN can give a metal moments that are too large, or that the real one lacks, and can choose the wrong order."], "caution": "The crystal's structure or ground state is in some doubt; see the notes after the results.", "structure": {"cell": {"a": 8.384, "b": 2.563, "c": 4.367, "beta": 100.49}, "sites": [["Ni", "2a", 0, 0, 0], ["Ni", "4i", 0.252, 0, 0.7569], ["Rh", "2d", 0, 0.5, 0.5]], "relaxed_in": "r²SCAN", "starting_structure": "a calculated one from the Alexandria database"}, "values": {"plasma_frequency_eV": 6.07, "rms_fermi_velocity_1e5_m_per_s": 4.0, "resistivity_times_mean_free_path_1e-16_ohm_m2": 6.4, "lowest_plasma_frequency_eV": 5.4, "highest_plasma_frequency_eV": 6.64, "resistivity_times_mean_free_path_along_best_axis_1e-16_ohm_m2": 5.24, "resistivity_times_mean_free_path_along_worst_axis_1e-16_ohm_m2": 8.22, "spin_polarisation_of_current_percent": 19}, "ground_state": {"method": "r²SCAN", "program": "dft", "energy_above_hull_meV_per_atom": 17, "magnetic_order": "ferromagnetic"}, "notes_on_the_results": {"notes": ["The plasma frequency is 6.64 eV along b, 6.09 at 3° from c and 5.40 at 3° from the normal to the bc plane, with a root mean square of 6.07.", "The resistivity times λ is 5.24 × 10⁻¹⁶ Ω m² along b, 6.39 at 2° from c and 8.22 at 2° from the normal to the bc plane, with a harmonic mean of 6.40.", "The mean plasma frequency is 4.68 eV for the majority spin and 3.86 eV for the minority spin, which add in squares. In these sums the two spins have 0.17 and 0.85 states per eV and atom, with root-mean-square velocities of 7.55 and 2.79 × 10⁵ m/s. With one relaxation time, the current's spin polarisation is 19%, in favour of the majority spin.", "The remaining notes are on the crystal's structure and ground state.", "Another structure of this formula, one built by analogy with a form of RhPt₃, in space group I4/mmm, lies 15 meV per atom below the crystal.", "The ground state leaves out spin–orbit coupling, which is strong on Rh, and can change or remove the moments, and with them the order and any gap."]}, "run_times": {"this_property": ["r²SCAN single point with band energies, 24 runs (4 atoms, 5,184 k-points, spin-polarised): from 22 s (bands at 457 k-points) to 49 s (bands at 797 k-points) on 16 vCPUs, summing to 12 min.", "BoltzTraP2, band interpolation and Boltzmann transport, 2 runs (4 atoms): 36 s (13 bands, 457 irreducible k-points) and 40 s (15 bands, 1,352 irreducible k-points) on 4 vCPUs (Intel Xeon).", "BoltzTraP2, band interpolation and Boltzmann transport, 2 runs (4 atoms): 69 s (14 bands, 3,988 irreducible k-points) and 5.4 min (15 bands, 10,410 irreducible k-points) on 32 vCPUs (Intel Xeon).", "Together these used 6.8 vCPU-hours."]}}